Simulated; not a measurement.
{"formula": "Zn2GaSn", "space_group": "I-42d", "property": "optical response and colour of a metal", "method": {"name": "r²SCAN", "program": "dft", "known_error": "In our tests on 21 metals, its reflectance near 633 nm missed the measured one by 4 percentage points in the median, but by 19 to 28 in copper, TiN and AuAl₂, and in an earlier test by 38 in VN."}, "notes": ["The spectrum is that of independent particles, without local fields or spin–orbit coupling. The free electrons' damping isn't calculated, but taken as 0.1 eV. The transitions between bands are smeared by 0.1 eV, and their lifetimes, which would smooth peaks and dips, are left out.", "A reflectance is a flat surface's at normal incidence, and the colour is that of its mirror reflection in daylight. They and ε are means over polarisations. The film is free-standing and has that mean ε, and the sunlight is AM1.5G. The sphere is far smaller than the wavelength, and a value for a range is a mean over photon energy. The dip is the lowest clear local minimum from 390 to 750 nm, and its place is only rough.", "The lowest plasmon is taken as the first energy at which ε₁ rises through zero with an ε₂ under 2, or under 5 if that zero is sharp. The strongest peak of energy loss can lie far higher. Over 8 eV ε₁ often grazes zero, so the plasmon can be many eV wide, and another zero could have counted. Its energy hasn't been tested against measurement.", "The remaining notes are on the crystal's structure and ground state.", "r²SCAN puts grey tin, the reference for Sn, about 0.1 eV per atom too far below white tin, the metal (against the real difference in Mehl et al., arXiv:2010.07168). So a metal's formation energy can be about 0.1 eV too high for each Sn atom, as our fit to measured intermetallics also finds, with a wide scatter. That changes its energy above the hull only where elemental Sn is a competing phase."], "values": {"unscreened_plasma_energy_of_free_electrons_eV": 6.39, "least_unscreened_plasma_energy_over_polarisations_eV": 3.0, "polarisation_of_plasmon_and_onset": "across c", "lowest_plasmon_eV": 13.14, "interband_onset_eV": null, "reflectance_percent": {"450 nm": 72, "550 nm": 73, "633 nm": 70, "650 nm": 68}, "permittivity_at_633_nm": {"ε1": 3.6, "ε2": 53}, "dip_in_reflectance": {"wavelength_nm": 700, "reflectance_percent": 65}, "interband_ε2": {"0.5 eV": 34, "0.75 eV": 43, "1 eV": 39, "1.25 eV": 22, "1.5 eV": 17, "2 eV": 52, "3 eV": 17, "5 eV": 4.0}, "colour_CIELAB": {"L*": 88, "a*": -1, "b*": 1, "C*": 2}, "sunlight_absorbed_by_an_opaque_piece_percent": 28, "daylight_through_a_10_nm_film_percent": 10, "width_of_hyperbolic_range_eV": 0.47, "absorption_of_a_small_sphere_in_water_um2_per_um3": {"400 to 700 nm": 9.4, "700 to 1350 nm": 2.6}, "mean_interband_ε2_from_800_to_2500_nm": 32}, "structure": {"cell": {"a": 4.418, "c": 16.585}, "sites": [["Zn", "8d", 0.1927, 0.25, 0.125], ["Ga", "4a", 0, 0, 0], ["Sn", "4b", 0, 0, 0.5]], "relaxed_in": "r²SCAN", "starting_structure": "a calculated one from the Alexandria database"}, "ground_state": {"method": "r²SCAN", "program": "dft", "energy_above_hull_meV_per_atom": 112, "magnetic_order": "none"}, "notes_on_the_results": {"notes": ["The free electrons' plasma energy is 6.39 eV (7.5 across c and 3.0 along c). The plasmon is given for light polarised across c, where the crystal conducts best. With the transitions between bands, the lowest plasmon lies at 13.14 eV, where that polarisation's ε₁ rises through zero and ε₂, with the free electrons' part, is 0.41.", "Up to 8 eV, the mean ε₂ of the transitions between bands has a local peak of 52 at 2.0 eV. For light polarised across c, the ε₂ of the transitions between bands is already over 1 at 0.3 eV, the lowest energy that is looked at, so no onset is given. A clear window, in which it stays under 1 just above the plasmon, is looked for only where the plasmon lies under 5 eV.", "At 633 nm, by axis, ε is −14 + 33i across c and 39 + 93i along c. Depending on the polarisation, it reflects 70% across c and 72% along c, a contrast of 2 points.", "Between 0.5 and 5 eV, a small sphere of it in water absorbs with its most prominent peak at 1.76 eV, where its cross-section for each volume is 5.4 μm² per μm³ and ε is −9.6 + 23i for the polarisation that absorbs most. By 5 eV that cross-section has risen further, to 81. The sphere's plasmon needs ε₁ near −3.5 and a small ε₂.", "From 1.05 eV to 1.52 eV the crystal is hyperbolic: ε₁ is negative for one polarisation and positive for another, and in both larger in size than ε₂. The loss matters least at 1.28 eV, where ε is −42 + 25i across c and 31 + 15i along c. Its lower end is set by the negative ε₁, and just beyond it ε is −53 + 54i across c. Its upper end is set by the negative ε₁, and just beyond it ε is −20 + 20i across c."]}, "run_times": {"this_property": ["r²SCAN single point with independent-particle optics (8 atoms, 400 k-points, 200-point k-mesh for the optics, 99 bands, k·p interpolation between the k-points): 2.2 min on 4 vCPUs (Intel Xeon)."]}}